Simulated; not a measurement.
{"formula": "Sr3Mg2Ag4", "space_group": "C2/m", "property": "optical response and colour of a metal", "method": {"name": "r²SCAN", "program": "dft", "known_error": "In our tests on 21 metals, its reflectance near 633 nm missed the measured one by 4 percentage points in the median, but by 19 to 28 in copper, TiN and AuAl₂, and in an earlier test by 38 in VN."}, "notes": ["The spectrum is that of independent particles, without local fields or spin–orbit coupling. The free electrons' damping isn't calculated, but taken as 0.1 eV. The transitions between bands are smeared by 0.1 eV, and their lifetimes, which would smooth peaks and dips, are left out.", "A reflectance is a flat surface's at normal incidence, and the colour is that of its mirror reflection in daylight. They and ε are means over polarisations. The film is free-standing and has that mean ε, and the sunlight is AM1.5G. The sphere is far smaller than the wavelength, and a value for a range is a mean over photon energy.", "r²SCAN puts the filled d bands of Ag too high, so any transitions from them begin too low, in a true metal by some tenths of an eV.", "The lowest plasmon is taken as the first energy at which ε₁ rises through zero with an ε₂ under 2, or under 5 if that zero is sharp. The strongest peak of energy loss can lie far higher."], "values": {"unscreened_plasma_energy_of_free_electrons_eV": 4.32, "least_unscreened_plasma_energy_over_polarisations_eV": 3.64, "polarisation_of_plasmon_and_onset": "in the direction in which the crystal conducts best", "lowest_plasmon_eV": 4.46, "interband_onset_eV": null, "width_of_clear_window_above_plasmon_eV": 0.0, "reflectance_percent": {"450 nm": 70, "550 nm": 75, "633 nm": 74, "650 nm": 74}, "permittivity_at_633_nm": {"ε1": -13, "ε2": 11}, "interband_ε2": {"0.5 eV": 70, "0.75 eV": 39, "1 eV": 29, "1.25 eV": 22, "1.5 eV": 17, "2 eV": 9.7, "3 eV": 3.1, "5 eV": 2.6}, "plasmonic_quality_−ε1/ε2_at_633_nm": 1.3, "colour_CIELAB": {"L*": 89, "a*": -1, "b*": 4, "C*": 4}, "sunlight_absorbed_by_an_opaque_piece_percent": 26, "daylight_through_a_10_nm_film_percent": 42, "width_of_hyperbolic_range_eV": 0.0, "absorption_of_a_small_sphere_in_water_um2_per_um3": {"400 to 700 nm": 35, "700 to 1350 nm": 4.8}, "mean_interband_ε2_from_800_to_2500_nm": 32}, "structure": {"cell": {"a": 12.285, "b": 4.697, "c": 9.382, "beta": 112.35}, "sites": [["Sr", "2a", 0, 0, 0], ["Sr", "4i", 0.3724, 0, 0.2991], ["Mg", "4i", 0.3217, 0, 0.6505], ["Ag", "4i", 0.0842, 0, 0.424], ["Ag", "4i", 0.2759, 0, 0.9298]], "relaxed_in": "r²SCAN", "starting_structure": "a calculated one from the Alexandria database"}, "ground_state": {"method": "r²SCAN", "program": "dft", "energy_above_hull_meV_per_atom": 27, "magnetic_order": "none"}, "notes_on_the_results": {"notes": ["The free electrons' plasma energy is 4.32 eV (4.9 along b, 4.3 at 33° from a and 3.6 at 55° from c). The plasmon is given for light polarised in the direction in which the crystal conducts best. With the transitions between bands, the lowest plasmon lies at 4.46 eV, where that polarisation's ε₁ rises through zero and ε₂, with the free electrons' part, is 1.6.", "Up to 8 eV, the mean ε₂ of the transitions between bands has a local peak of 3.2 at 5.6 eV. For light polarised in the direction in which the crystal conducts best, the ε₂ of the transitions between bands is already over 1 at 0.3 eV, the lowest energy that is looked at, so no onset is given. It is over 1 at the plasmon, so no clear window, in which it would stay under 1, opens there.", "At 633 nm, by axis, ε is −17 + 8.8i at 29° from c, −12 + 11i along b and −11 + 13i at 52° from a. Depending on the polarisation, the reflectance runs from 69 to 81%, a contrast of 12 points.", "Between 0.5 and 5 eV, a small sphere of it in water absorbs with its most prominent peak at 3.51 eV, where its cross-section for each volume is 168 μm² per μm³ and ε is −3.1 + 1.7i for the polarisation that absorbs most. The sphere's plasmon needs ε₁ near −3.5 and a small ε₂.", "From 5.37 eV to 5.74 eV, ε₁ is negative for one polarisation and positive for another, and that is the widest of several such stretches. But to count as hyperbolic it has to be larger in size than ε₂ in both, and no such range is 0.05 eV wide. Within that stretch it comes nearest at 5.62 eV, where ε is −0.39 + 3.0i along b and 0.43 + 3.4i nearly perpendicular to the bc plane.", "The remaining notes are on the crystal's structure and ground state.", "Another structure of this formula, one from Alexandria in space group C2/m too but with its atoms arranged differently, lies 12 meV per atom below the crystal."]}, "run_times": {"this_property": ["r²SCAN single point with independent-particle optics (9 atoms, 240 k-points, 120-point k-mesh for the optics, 149 bands, k·p interpolation between the k-points): 3.2 min on 4 vCPUs (Intel Xeon)."]}}